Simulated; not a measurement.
{"formula": "LiTi2O4", "space_group": "Fd-3m", "property": "the optical frequencies, with the atoms that move in each", "method": {"name": "lattice dynamics at Γ, starting from the crystal as relaxed in B3LYP", "program": "Our DFT code for the ground state", "in_general": "The harmonic frequencies at the zone centre of the primitive cell are calculated in the ground state's own method and magnetic order, for a metal or an insulator. They leave out the longitudinal shift, anharmonicity and the rest of the zone, so they can't show that a crystal is stable. Against 15 or more crystals' measurements, r²SCAN's and HSE06's highest frequency was typically 2 or 3% off, more if soft. Our DFT code gives the force constants, or VASP the forces on displaced atoms, from which our own scripts take them. The scripts impose the crystal's symmetry and the acoustic sum rule, and find the modes."}, "structure": {"origin_choice": 2, "cell": {"a": 8.485}, "sites": [["Li", "8a", 0.125, 0.125, 0.125], ["Ti", "16d", 0.5, 0.5, 0.5], ["O", "32e", 0.2635, 0.2635, 0.2635]], "relaxed_in": "B3LYP", "starting_structure": "a measured one from the Crystallography Open Database"}, "values": {"lowest_optical_vibration_at_Γ_in_cm⁻¹": null, "highest_vibration_at_Γ_without_the_longitudinal_shift_in_cm⁻¹": null}, "notes_on_the_results": {"notes": ["Optical vibrations: no result. Its electrons found their state only from a start with a U, so the response's own runs could settle in another."]}}